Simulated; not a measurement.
{"formula": "RaEuCuFeO5", "space_group": "P4mm", "property": "refractive index and optical absorption", "method": {"name": "r²SCAN+U by independent particles, moved to HSE06's gap, without excitons, local fields, phonons or spin–orbit coupling", "program": "dft", "known_error": "We have no test on magnets, and in our tests on 54 other crystals with direct gaps over 1.2 eV, it missed the refractive index measured below the gap by 3% on average."}, "notes": ["Spin–orbit coupling, which is left out, splits a partly filled f shell, and may change the gap and this spectrum markedly.", "HSE06 can hold up moments and open a false gap in a compound that is really a metal, as many with one d electron or a mixed valence are.", "The onsets share the error of HSE06's gap. In our tests on 44 magnetic insulators of 3d metals, HSE06 missed the measured gap, mostly an edge of absorption, by 0.7 eV on average, and was usually too wide.", "The remaining notes are on the crystal's structure and ground state.", "Nearly all the compounds of Ra from which the hull is built are copies of like elements' compounds, so a missing competing phase is likelier than usual.", "r²SCAN puts Eu's filled 4f levels too high, which narrows the gap of a compound of divalent Eu or closes it, and its volume can be 5% too small. It also binds trivalent Eu too weakly, by about 0.6 eV for each Eu atom beyond its usual error, in our test against measurement.", "Beside the open 4f shell of trivalent Ce, Eu or Yb, the gap in r²SCAN+U usually opens at the 4f levels, and was 4 to 8 times too narrow in our tests on five oxides.", "r²SCAN+U can choose the wrong magnetic order, or give one to a crystal that really has none."], "caution": "Some of these results are doubtful; see the notes after them.", "structure": {"cell": {"a": 3.905, "c": 7.958}, "sites": [["Ra", "1a", 0, 0, 0], ["Eu", "1a", 0, 0, 0.4733], ["Cu", "1b", 0.5, 0.5, 0.2658], ["Fe", "1b", 0.5, 0.5, 0.7149], ["O", "1b", 0.5, 0.5, 0.947], ["O", "2c", 0.5, 0, 0.285], ["O", "2c", 0.5, 0, 0.6522]], "relaxed_in": "r²SCAN+U (U = 2.5 eV on Fe)", "starting_structure": "a guess, made by putting other elements into another crystal's structure, with its cell estimated from like compounds, by learned potentials and a fit to DFT's volumes"}, "values": {"refractive_index_at_long_wavelengths": 2.21, "electronic_permittivity": 4.91, "refractive_index_at_589_nm": 2.33, "refractive_index_at_589_nm_by_polarisation": {"across c": 2.44, "along c": 2.1}, "birefringence_at_long_wavelengths": 0.254, "birefringence_at_589_nm": 0.352, "abbe_number": 11, "onset_of_direct_absorption_at_1_per_μm_eV": 2.85, "onset_above_band_gap_eV": 0.23, "onset_of_direct_absorption_at_10_per_μm_eV": 3.69, "direct_absorption_at_589_nm_per_μm": 0, "efficiency_of_an_ideal_solar_cell_0.5_μm_thick_by_direct_absorption_percent": 5.6}, "ground_state": {"method": "r²SCAN+U", "program": "dft", "energy_above_hull_meV_per_atom": 0, "magnetic_order": "antiferromagnetic"}, "notes_on_the_results": {"notes": ["Every transition is moved up by 2.49 eV, which makes the least direct gap 2.85 eV, as in HSE06. The band gap in HSE06 is 2.62 eV, and without phonons nothing is absorbed between the two.", "The transition across r²SCAN+U's least direct gap is weak: its Kane energy 2|p|²/m is 0.03 eV, as a mean over polarisations (0.04 across c and 0.00 along c). The first transition at that point whose mean Kane energy is 1 eV or more lies 0.89 eV higher.", "Some polarisation reaches 1 per μm at 2.85 eV, and at 3.00 eV all of them do, a spread of 0.15 eV. By axis, it is first reached at 2.85 eV across c and 3.00 eV along c.", "Up to 10 eV, the mean ε₂, smoothed by 0.1 eV, has peaks of 0.91 at 3.2 eV, 7.9 at 3.9 eV and 3.7 at 7.0 eV.", "Sunlight (AM1.5G) offers 4.9 mA/cm² above the band gap of 2.62 eV, of which a film 500 nm thick on a mirror, with no reflection at its front, absorbs 2.6 by direct transitions. With only the radiative loss of a perfect absorber with that gap, a film's efficiency would be 5.6%. That is as uncertain as the absorption near the edge.", "The shift exceeds the gap that it corrects, so the strength of the absorption near the edge is uncertain. Where that absorption is strong, the index is uncertain too, even at long wavelengths. In a magnet one shift for all transitions is crude, and those within an ion's own shell, which colour many such crystals, are missing. r²SCAN+U misplaces the f levels of Eu, so the transitions from or to them are unreliable.", "The order of its spins splits polarisations that the given structure makes alike, so the spread of the onsets is unsure, and the birefringence may owe something to that order.", "The remaining notes are on the crystal's structure and ground state.", "Its Eu has a moment of about 6 μB, which marks it as trivalent, or nearly so. The real trivalent ion has no moment in its ground state, since its orbital moment, which is left out here, cancels its spin. r²SCAN+U also puts its one empty majority-spin 4f level at or just above the Fermi level, which closes any real gap or makes it far too narrow."]}, "run_times": {"this_property": ["HSE06 single point with band energies (18 atoms, 32 k-points, bands at 3 k-points, spin-polarised): 74 s on 32 vCPUs (Intel Xeon).", "r²SCAN+U single point with independent-particle optics, 2 runs (18 atoms, 147 k-points, spin-polarised): 2.0 min (1 k-point for the optics, 66 empty bands) and 25 min (97 empty bands, k·p interpolation between the k-points) on 16 vCPUs (Intel Xeon).", "Together these used 7.8 vCPU-hours."]}}